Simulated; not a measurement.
{"formula": "La2CuAu", "space_group": "Pmc2_1", "property": "plasma frequency and Fermi velocity", "method": {"name": "r²SCAN", "program": "The DFT code and BoltzTraP2 26.3.1", "known_error": "In our tests on 28 metals, its plasma frequencies missed the measured ones by 13% in the median and were mostly too high, most of all in the magnets Fe and FeSn, at 1.7 and 2.6 times the measured."}, "notes": ["BoltzTraP2 interpolated the bands from 2898 irreducible k-points. The sums over the Fermi surface are at 300 K, without spin–orbit coupling. The plasma frequency is Drude's, unscreened. All electrons are taken to have one mean free path λ, which isn't calculated. Correlations that make electrons heavier are left out."], "structure": {"cell": {"a": 4.749, "b": 5.804, "c": 7.658}, "sites": [["La", "2a", 0, 0.128, 0], ["La", "2b", 0.5, 0.3806, 0.3667], ["Cu", "2a", 0, 0.3726, 0.6447], ["Au", "2b", 0.5, 0.1208, 0.7182]], "relaxed_in": "r²SCAN", "starting_structure": "a calculated one from the Open Quantum Materials Database"}, "values": {"plasma_frequency_eV": 2.36, "rms_fermi_velocity_1e5_m_per_s": 3.34, "resistivity_times_mean_free_path_1e-16_ohm_m2": 32.9, "lowest_plasma_frequency_eV": 2.08, "highest_plasma_frequency_eV": 2.54, "resistivity_times_mean_free_path_along_best_axis_1e-16_ohm_m2": 31.4, "resistivity_times_mean_free_path_along_worst_axis_1e-16_ohm_m2": 36.2}, "ground_state": {"method": "r²SCAN", "program": "dft", "energy_above_hull_meV_per_atom": 12, "magnetic_order": "none"}, "notes_on_the_results": {"notes": ["The plasma frequency is 2.54 eV along c, 2.44 along b and 2.08 along a, with a root mean square of 2.36. On their own k-mesh, these sums have 0.50 states per eV and atom at the Fermi level.", "The resistivity times λ is 31.4 × 10⁻¹⁶ Ω m² along c, 31.6 along b and 36.2 along a, with a harmonic mean of 32.9."]}, "run_times": {"this_property": ["r²SCAN single point with band energies (8 atoms, 224 k-points, bands at 72 k-points): 38 s on 4 vCPUs (AMD EPYC).", "r²SCAN single point with band energies, 10 runs (8 atoms, 224 k-points): from 17 s (bands at 180 k-points) to 52 s (bands at 1,110 k-points) on 16 vCPUs (AMD EPYC), summing to 6.0 min.", "BoltzTraP2, band interpolation and Boltzmann transport, 5 runs (8 atoms, 8 bands): from 3 s (72 irreducible k-points) to 59 s (2,898 irreducible k-points) on 4 vCPUs (AMD EPYC), summing to 78 s.", "Together these used 1.7 vCPU-hours."]}}